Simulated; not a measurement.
{"formula": "Y(BH4)3", "space_group": "Fm-3c", "property": "point defect", "of": {"defect": "Be on B's site"}, "method": {"name": "HSE06 supercell at one k-point, with the atoms held where r²SCAN left them after a search in PBEsol, and corrected for its size", "program": "VASP 6.6.1, with our DFT code for the band gap and the permittivities, and pydefect 0.10.1 for the correction"}, "notes": ["Charges from +1 to −1 were calculated, in a supercell of 128 atoms whose images lie 11.0 Å apart. There, at one mean-value k-point, away from Γ, VASP relaxed ten defect structures with PBEsol, and then, with r²SCAN, the best at each charge that the defect held. A relaxation stops, often at its first step in the second functional, once it is predicted to gain under 4 meV more in the first or 8 meV in the second, and that gain is counted. One that runs out of steps may have up to 50 meV left. The size correction (after Kumagai and Oba) uses a static permittivity of 5.0.", "This Be has no valence electron left to give once the defect's charge is −1, so at +1 the further holes are on the host's atoms. Only the nearest neighbours are listed, so longer bonds may be left out.", "The remaining notes are on the crystal's structure and ground state.", "The gap in r²SCAN is typically 20 to 30% too narrow, by our tests."], "caution": "Some of these results are doubtful; see the notes after them.", "values": {"host_band_gap_eV": 5.89, "stable_charges": [1, -1], "transition_levels": [{"charges": "+1/-1", "above_valence_band_eV": 3.93, "below_conduction_band_eV": 1.96}]}, "structure": {"cell": {"a": 10.993}, "sites": [["Y", "8b", 0, 0, 0], ["B", "24c", 0.25, 0, 0], ["H", "96i", 0, 0.0927, 0.1886]], "relaxed_in": "r²SCAN", "starting_structure": "a calculated one from the Open Quantum Materials Database"}, "ground_state": {"method": "r²SCAN", "program": "our DFT code", "energy_above_hull_meV_per_atom": 0, "magnetic_order": "none"}, "notes_on_the_results": {"notes": ["VASP then ran HSE06 on three of the defect's structures and on the perfect cell, with the atoms held. Those are the states that were stable in r²SCAN or might become so, and the hybrid hasn't tested any other charge. The valence-band top is the perfect cell's highest level, moved by r²SCAN's step from its k-point to the true top, and the gap of 5.9 eV is HSE06's by our DFT code.", "As the Fermi level rises through the gap, the defect's charge goes from +1 to −1. (+1/−1) lies 3.93 eV above the valence-band top and 1.96 eV below the conduction-band bottom. It takes more than one electron at once (negative U), and there the charge 0 lies 0.82 eV higher.", "Counting from the valence-band top, the study from r²SCAN's energies, in the same gap, has (+1/−1) at 3.90 eV.", "At a charge of −1, it has 4 H at 1.42 Å, where B had 4 H at 1.22 Å. At a charge of +1, it has 5 H at 1.36 to 1.64 Å, where B had 4 H at 1.22 Å, and lies 1.4 Å off the site, and one H atom has moved 3.4 Å off its site, and two H have formed a bond of 0.78 Å.", "HSE06 often makes so wide a gap too narrow, by a few tenths of an eV or, in the widest, by over 2 eV, so levels may lie further from one edge or both than is given, and one just inside the true gap may be missed."], "on_the_method": {"known_error": "Only two deep acceptors' levels were checked, which were 0.06 and 0.13 eV deeper than measured."}}, "run_times": {"this_property": ["Our DFT code, r²SCAN single point (32 atoms, 3×3×3 k-mesh): 4 s on 4 vCPUs (AMD EPYC).", "Our DFT code, HSE06 single point (32 atoms, 16 k-points): 14 s on 16 vCPUs (Intel Xeon).", "Our DFT code, r²SCAN single point with band energies (32 atoms, 4×4×4 k-mesh, bands at 4 k-points): 4 s on 4 vCPUs (AMD EPYC).", "Our DFT code, r²SCAN DFPT Γ-point phonons, permittivity and Born charges with their ground state (32 atoms, 3×3×3 k-mesh, further k-points of its own for the field's response): 15 s on 16 vCPUs (AMD EPYC).", "pydefect, finite-size charge corrections, 12 runs: 2 to 3 s each on 4 vCPUs (AMD EPYC), summing to 27 s.", "Its runs, timed or not, include those on the perfect crystal, and the semilocal search for the defect's structures."]}}